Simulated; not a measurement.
{"formula": "Sm(SeO3)Cl", "space_group": "Pnma", "property": "point defect", "of": {"defect": "Hf on Sm's site"}, "method": {"name": "HSE06 supercell at one k-point, with the atoms held where r²SCAN left them after a search in PBEsol, and corrected for its size", "program": "VASP 6.6.1, with our DFT code for the band gap and the permittivities, and pydefect 0.10.1 for the correction"}, "notes": ["Charges from +2 to −3 were calculated, in a supercell of 48 atoms whose images lie 10.2 Å apart. There, at one mean-value k-point, away from Γ, VASP relaxed 22 defect structures with PBEsol, and then, with r²SCAN, the best at each charge that the defect held. A relaxation stops, often at its first step in the second functional, once it is predicted to gain under 4 meV more in the first or 8 meV in the second, and that gain is counted. One that runs out of steps may have up to 50 meV left. The size correction (after Kumagai and Oba) uses a static permittivity of 7.7 to 9.0 by axis.", "Where Hf has a partly filled d or f shell, its levels are less sure, since its structures and spins come from semilocal functionals, and a hybrid too can misplace such a shell.", "Each charge's spin was chosen at a k-point that splits degenerate levels, and in PBEsol unless another came close there, so a higher one may be the true one. Only the nearest neighbours are listed, so longer bonds may be left out.", "Spin–orbit coupling is left out, though it is strong in the 5d shell of Hf, so any level or spin that involves that shell is less sure.", "The remaining notes are on the crystal's structure and ground state.", "Sm is calculated as trivalent, with its 4f electrons held in the core, so their moment and levels are left out. Its PAW file is pslibrary's, regenerated with an added f projector that was set by agreement with VASP.", "Sm's empty 4f level may really lie below the conduction band, and narrow the gap.", "The gap in r²SCAN is usually too narrow, unless a real 4f level lies inside it."], "caution": "Some of these results are doubtful; see the notes after them.", "values": {"host_band_gap_eV": 6.04, "stable_charges": null, "transition_levels": [{"charges": "+1/-1", "above_valence_band_eV": 3.95, "below_conduction_band_eV": 2.09}, {"charges": "-1/-3", "above_valence_band_eV": null, "below_conduction_band_eV": null}]}, "structure": {"cell": {"a": 7.38, "b": 7.104, "c": 8.974}, "sites": [["Sm", "4c", 0.1087, 0.25, 0.0382], ["Se", "4c", 0.213, 0.25, 0.6308], ["Cl", "4c", 0.4438, 0.25, 0.1823], ["O", "4c", 0.2519, 0.25, 0.8145], ["O", "8d", 0.143, 0.5754, 0.0688]], "relaxed_in": "r²SCAN", "starting_structure": "a calculated one from the Materials Project"}, "ground_state": {"method": "r²SCAN", "program": "our DFT code", "energy_above_hull_meV_per_atom": 0, "magnetic_order_without_4f_moments": "none"}, "notes_on_the_results": {"notes": ["VASP then ran HSE06 on five of the defect's structures and on the perfect cell, with the atoms held. Those are the states that were stable in r²SCAN or might become so, with any other spin that lay lowest in PBEsol but that neither of the two could hold, and the hybrid hasn't tested any other charge. The valence-band top is the perfect cell's highest level, moved by r²SCAN's step from its k-point to the true top, and the gap of 6.0 eV is HSE06's by our DFT code. The 4f electrons of Sm are held in the core, so any band edge, level or trapping that they would bring is left out.", "The study in r²SCAN has these doubts. At a charge of −3, but for the move of the conduction-band bottom to HSE06's, electrons are bound hardly more deeply than in the perfect crystal, if at all, and may lie on the host. So that charge isn't counted. Whether a charge more negative than −1 is stable isn't known, since that turns on an energy that this method can't give. The hybrid ran only on its structures, so a level beside a charge of −3 isn't settled here either.", "As the Fermi level rises through the gap, the defect's charge seems to go from +1 to −1, then −3. (+1/−1) lies 3.95 eV above the valence-band top and 2.09 eV below the conduction-band bottom. It takes more than one electron at once, but there the charge 0 lies 0.10 eV higher, so near that a negative U isn't shown. (−1/−3) isn't settled, and came out 4.66 eV above the valence-band top and 1.38 eV below the conduction-band bottom. It takes more than one electron at once (negative U), and there the charge −2 lies 0.48 eV higher.", "Counting from the valence-band top, the study from r²SCAN's energies, in the same gap, has (+1/−1) at 3.90 eV; (−1/−3) at 4.55 eV. Not all of that study's levels are settled.", "At a charge of +1, it has 5 O at 2.02 to 2.20 Å and 2 Cl at 2.56 to 2.61 Å, where Sm had 5 O at 2.27 to 2.43 Å and 2 Cl at 2.79 Å. At a charge of −1, it has 5 O at 1.86 to 2.39 Å and 2 Cl at 2.66 to 2.80 Å, where Sm had 5 O at 2.27 to 2.43 Å and 2 Cl at 2.79 Å, and lies 0.3 Å off the site, and one O atom has moved 0.7 Å off its site. At a charge of −3, it has 5 O at 1.90 to 2.33 Å and 1 Cl at 2.64 Å, where Sm had 5 O at 2.27 to 2.43 Å and 2 Cl at 2.79 Å (of which 1 Cl is now 3.32 Å away), and one O atom has moved 1.9 Å off its site.", "HSE06 often makes so wide a gap too narrow, by a few tenths of an eV or, in the widest, by over 2 eV, so levels may lie further from one edge or both than is given, and one just inside the true gap may be missed."], "on_the_method": {"known_error": "Twenty donors' levels were 0.13 eV from measured ones on average, but the eight deeper than 0.1 eV were 0.3 off and the worst 1.2."}}, "run_times": {"this_property": ["Our DFT code, r²SCAN single point (24 atoms, 24 k-points): 25 s on 4 vCPUs (Intel Xeon).", "Our DFT code, HSE06 single point with band energies (24 atoms, 3×3×3 k-mesh, bands at 3 k-points): 4.9 min on 16 vCPUs (Intel Xeon).", "Our DFT code, r²SCAN single point with band energies (24 atoms, 54 k-points, bands at 4 k-points): 47 s on 4 vCPUs (Intel Xeon).", "Our DFT code, r²SCAN DFPT Γ-point phonons, permittivity and Born charges with their ground state (24 atoms, 24 k-points, 32-point k-mesh for the field's response in a reduced basis): 9.6 min on 16 vCPUs (AMD EPYC).", "pydefect, finite-size charge corrections, 27 runs: 1 to 3 s each on 4 vCPUs (AMD EPYC), summing to 61 s.", "Its runs, timed or not, include those on the perfect crystal, and the semilocal search for the defect's structures."]}}